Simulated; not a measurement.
{"formula": "La2Mg4RhPt", "space_group": "Amm2", "property": "electric field gradients and quadrupole couplings", "method": {"name": "r²SCAN", "program": "dft", "known_error": "These runs use's own PAW data, which differ from the ground state's."}, "notes": ["The gradients are for atoms at rest. Vzz is the tensor's principal value of largest size. A coupling is the size of eQVzz/h, for the isotope's tabulated quadrupole moment Q (Stone, IAEA, INDC(NDS)-0833, 2021). A site's number counts its element's sites in the structure's order.", "Spin–orbit coupling is left out, which can move the gradients at and beside Pt. In our tests it moved some heavy elements' by next to nothing, and Bi's in Bi₂Se₃ by over half.", "We haven't compared a gradient at Pt with measurement, so the known error doesn't cover it."], "caution": "Some of these results are doubtful; see the notes after them.", "values": {"sites": {"La1": {"Vzz_1e21_V_per_m2": 5.19, "asymmetry": 0.45, "isotope": "139La", "quadrupole_coupling_size_MHz": 25.9, "highest_NQR_line_MHz": 5.42}, "La2": {"Vzz_1e21_V_per_m2": 7.09, "asymmetry": 0.41, "isotope": "139La", "quadrupole_coupling_size_MHz": 35.3, "highest_NQR_line_MHz": 7.43}, "Mg1": {"Vzz_1e21_V_per_m2": 0.87, "asymmetry": 0.51, "isotope": "25Mg", "quadrupole_coupling_size_MHz": 4.18, "highest_NQR_line_MHz": 1.2}, "Mg2": {"Vzz_1e21_V_per_m2": -0.85, "asymmetry": 0.53, "isotope": "25Mg", "quadrupole_coupling_size_MHz": 4.11, "highest_NQR_line_MHz": 1.17}, "Rh": {"Vzz_1e21_V_per_m2": 12.4, "asymmetry": 0.71}, "Pt": {"Vzz_1e21_V_per_m2": 29.6, "asymmetry": 0.6, "Vzz_axis": "along c (towards a neighbouring La)"}}}, "structure": {"cell": {"a": 8.298, "b": 4.321, "c": 10.366}, "sites": [["La", "2a", 0, 0, 0], ["La", "2b", 0.5, 0, 0.1158], ["Mg", "4c", 0.1934, 0, 0.7127], ["Mg", "4c", 0.3025, 0, 0.3971], ["Rh", "2a", 0, 0, 0.2658], ["Pt", "2b", 0.5, 0, 0.8305]], "relaxed_in": "r²SCAN", "starting_structure": "a calculated one from the Open Quantum Materials Database"}, "ground_state": {"method": "r²SCAN", "program": "dft", "energy_above_hull_meV_per_atom": 0, "magnetic_order": "none"}, "notes_on_the_results": {"notes": ["By Löwdin's projections in the DFT code, Pt's d orbitals hold 9.27 electrons, and dxy + dx²−y² − (dxz + dyz)/2 − dz² is +0.08, with z along the axis of Vzz. These counts move charge from anions to cations, so they compare only between sites with like neighbours, and to about 0.03 electron. A positive imbalance makes Vzz more positive, but uneven p orbitals, which aren't counted, often outweigh it.", "The gradient at Pt is what is left of large parts that cancel.", "At La1, La2, Mg1, Mg2 and Rh, a coarser mesh of k-points may change the gradient by up to a quarter, or by 0.04 × 10²¹ V/m² where it is small."]}, "run_times": {"this_property": ["r²SCAN single point with electric field gradients (8 atoms, 2,240 k-points): 4.8 min on 4 vCPUs (Intel Xeon).", "r²SCAN single point with electric field gradients on a coarser k-mesh as a check (8 atoms, 1,024 k-points): 71 s on 4 vCPUs (Intel Xeon).", "r²SCAN single point (8 atoms, 480 k-points): 39 s on 4 vCPUs (AMD EPYC).", "Together these used 26 vCPU-minutes."]}}